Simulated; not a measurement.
{"formula": "Cs3YBi2S6", "space_group": "C2/m", "property": "electric field gradients and quadrupole couplings", "method": {"name": "r²SCAN+rVV10", "program": "dft", "known_error": "In our tests on 74 crystals, 83 quadrupole couplings of various elements lay typically 10% from the measured ones, and within 25% four times in five, though small ones can be far off."}, "notes": ["The gradients are for atoms at rest. Vzz is the tensor's principal value of largest size. A coupling is the size of eQVzz/h, for the isotope's tabulated quadrupole moment Q (Stone, IAEA, INDC(NDS)-0833, 2021, and for Bi arXiv:2503.19488). A site's number counts its element's sites in the structure's order. The gradients are calculated with harder PAW data than usual, which can change the gradients at elements other than Bi by about a tenth.", "Spin–orbit coupling is left out, which can move the gradients at and beside Bi. In our tests it moved some heavy elements' by next to nothing, and Bi's in Bi₂Se₃ by over half.", "The remaining notes are on the crystal's structure and ground state.", "Without spin–orbit coupling, the gap in r²SCAN+rVV10 of a compound of Pb, Bi or Po can be far wider than the real one, as it is in PbTe and Bi₂Te₃.", "With spin–orbit coupling a gap in r²SCAN+rVV10 is usually too narrow, so it needn't be nearer the real one than the gap without."], "structure": {"cell": {"a": 7.159, "b": 12.4, "c": 8.362, "beta": 106.59}, "sites": [["Cs", "2a", 0, 0, 0], ["Cs", "4g", 0, 0.3307, 0], ["Y", "2d", 0, 0.5, 0.5], ["Bi", "4h", 0, 0.1665, 0.5], ["S", "4i", 0.2376, 0, 0.6889], ["S", "8j", 0.2253, 0.3372, 0.6878]], "relaxed_in": "r²SCAN+rVV10", "starting_structure": "a calculated one from the Alexandria database"}, "values": {"sites": {"Cs1": {"Vzz_1e21_V_per_m2": -16.2, "asymmetry": 0.05, "isotope": "133Cs", "quadrupole_coupling_size_MHz": 1.35, "highest_NQR_line_MHz": 0.289}, "Cs2": {"Vzz_1e21_V_per_m2": -16.3, "asymmetry": 0.03, "isotope": "133Cs", "quadrupole_coupling_size_MHz": 1.35, "highest_NQR_line_MHz": 0.289}, "Y": {"Vzz_1e21_V_per_m2": 2.67, "asymmetry": 0.07}, "Bi": {"Vzz_1e21_V_per_m2": -0.8, "asymmetry": 0.13, "Vzz_axis": "at 54° to its shortest bond (to S)", "isotope": "209Bi", "quadrupole_coupling_size_MHz": 8.2, "highest_NQR_line_MHz": 1.36}, "S1": {"Vzz_1e21_V_per_m2": -5.53, "asymmetry": 0.15, "isotope": "33S", "quadrupole_coupling_size_MHz": 9.27, "highest_NQR_line_MHz": 4.65}, "S2": {"Vzz_1e21_V_per_m2": -5.54, "asymmetry": 0.18, "isotope": "33S", "quadrupole_coupling_size_MHz": 9.3, "highest_NQR_line_MHz": 4.68}}}, "ground_state": {"method": "r²SCAN+rVV10", "program": "dft", "energy_above_hull_meV_per_atom": 0, "magnetic_order": "none"}, "notes_on_the_results": {"notes": ["By Löwdin's projections, Bi's p orbital along the axis of Vzz holds 0.70 electrons, and the two across it 0.70 each on average. These counts move charge from anions to cations, so they compare only between sites with like neighbours, and to about 0.03 electron. In our tests an imbalance of under 0.2 electron followed the gradient poorly."]}, "run_times": {"this_property": ["r²SCAN+rVV10 single point with electric field gradients (12 atoms, 108 k-points, 800 eV cutoff): 24 s on 16 vCPUs (AMD EPYC).", "r²SCAN+rVV10 single point (12 atoms, 108 k-points): 11 s on 16 vCPUs (Intel Xeon).", "Together these used 9.3 vCPU-minutes."]}}